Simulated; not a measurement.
{"material": "amorphous Ta₀.₈Tb₀.₂O₂.₃ on 4H-SiC", "family": "amorphous insulators on GaN and silicon carbide", "design": {"channel": "4H-SiC", "host": "Ta", "guest": "Tb", "share": 0.2, "nitrogen": 0}, "what": "one periodic stack of amorphous Ta₀.₈Tb₀.₂O₂.₃ and 4H-SiC(0001), with two interfaces", "formula": "Ta24Tb6C120H24O81Si120", "method": "Quenched from the melt with the learned potential PET-MAD, and partly relaxed in r²SCAN (our DFT code) with the channel's inner planes held. The barriers use this stack's line-up, HSE06 edges for the channel, and dielectric-dependent PBE0 edges for the vibrating glass. The channel is two mirrored halves, whose backs are capped with hydrogen and face each other across a gap.", "check_against_measurements": {"summary": "Barriers for holes were compared with 18 photoemission values from three groups, mostly of simple oxides on GaN. A change of insulator within one group's values was 0.63 eV off, against 1.03 eV for predicting no change, but among the metal oxides alone it was hardly better than predicting no change. Barriers for electrons failed the same check (1.6 eV off, no better than no change), and oxynitrides, the interface's own dipole and the other properties are unchecked.", "properties": {"barrier for holes": {"bar": "missed, with an error in a change of 0.63 eV, where 0.5 was allowed and predicting no change gives 1.03", "least_change_taken_as_resolved": "0.65 eV"}}, "failed": {"barrier for electrons": "an error in a change of 1.63 eV, against a bar of 0.50 and 1.60 for predicting no change"}}, "known_limit": "Against 12 measured cases on GaN and SiC, ten of this method's conduction edges were within about 0.8 eV, as often high as low. MgO's was about 3 eV too low, and that of an oxide of Al and Ti 1.5 eV too high. So a change in the barrier for electrons between insulators was no better than predicting none. Where our DFT code holds a lanthanide's 4f shell in the core, it uses pslibrary's PAW files with an added f projector. That projector was set by agreement with VASP, so a repeat in VASP isn't wholly independent.", "caveats": ["The learned potential treated Tb as Y. DFT has Tb with its 4f shell in the core, so the edges leave out any 4f levels.", "By our own rule, a cell is partly crystallised if its cations' strongest Bragg peak is over half a perfect crystal's. Glassy ones have 0.15 to 0.4 of it, and some lie between.", "The hybrid's gaps of these glasses can miss those of real films by about 2 eV either way. Silica's is 9.9 eV against a measured 8.9 (Afanas'ev and Stesmans, 2000), and MgO's barriers on GaN are 2.3 eV for holes and 0.1 for electrons, against a measured 1.2 and 2.8 (Supardan and colleagues, 2019)."], "quench_ps": 13.8, "partly_crystallised": false, "strongest_bragg_peak_of_the_cations": 0.403, "barriers_ev": {"electrons": -0.123, "holes": 2.797}, "r2scan_gap_at_one_k_point_ev": 1.897, "largest_force_left_ev_angstrom": 0.365, "structure_from_learned_potential": {"lattice_angstrom": [[9.228, 5.328, 0.0], [-9.228, 5.328, 0.0], [0.0, 0.0, 45.652]], "sites_fractional": [["Si", 0.0018, 0.5027, 0.6007], ["Si", 0.1687, 0.8348, 0.5991], ["Si", 0.0065, 0.0047, 0.5997], ["Si", 0.1712, 0.3384, 0.6021], ["Si", 0.3377, 0.6704, 0.5995], ["Si", 0.3361, 0.1708, 0.5999], ["Si", 0.5029, 0.5051, 0.602], ["Si", 0.6755, 0.8457, 0.604], ["Si", 0.5015, 0.0016, 0.5993], ["Si", 0.6656, 0.3332, 0.5996], ["Si", 0.8374, 0.6689, 0.6015], ["Si", 0.8354, 0.1709, 0.599], ["C", 0.1687, 0.6685, 0.5863], ["C", 0.3347, 0.0025, 0.5863], ["C", 0.1709, 0.1713, 0.5865], ["C", 0.3364, 0.504, 0.5867], ["C", 0.506, 0.8372, 0.587], ["C", 0.5012, 0.3369, 0.5865], ["C", 0.6718, 0.6741, 0.5891], ["C", 0.8391, 0.0045, 0.5868], ["C", 0.6665, 0.1678, 0.5856], ["C", 0.8339, 0.501, 0.587], ["C", 0.0022, 0.8349, 0.5864], ["C", 0.0036, 0.3378, 0.5871], ["Si", 0.1668, 0.6666, 0.5451], ["Si", 0.3334, 0.0004, 0.5449], ["Si", 0.1675, 0.1678, 0.5453], ["Si", 0.3338, 0.5005, 0.5456], ["Si", 0.5017, 0.8338, 0.5455], ["Si", 0.4998, 0.334, 0.5453], ["Si", 0.6675, 0.6685, 0.5465], ["Si", 0.8339, 0.0001, 0.5455], ["Si", 0.6663, 0.1667, 0.5448], ["Si", 0.8332, 0.5001, 0.5455], ["Si", 1.0, 0.8333, 0.5451], ["Si", 0.0011, 0.3344, 0.5456], ["C", 0.1667, 0.5, 0.5315], ["C", 0.3333, 0.8333, 0.5315], ["C", 0.1667, 1.0, 0.5315], ["C", 0.3333, 0.3333, 0.5315], ["C", 0.5, 0.6667, 0.5315], ["C", 0.5, 0.1667, 0.5315], ["C", 0.6667, 0.5, 0.5315], ["C", 0.8333, 0.8333, 0.5315], ["C", 0.6667, 1.0, 0.5315], ["C", 0.8333, 0.3333, 0.5315], ["C", 0.0, 0.6667, 0.5315], ["C", 0.0, 0.1667, 0.5315], ["Si", 0.1667, 0.5, 0.49], ["Si", 0.3333, 0.8333, 0.49], ["Si", 0.1667, 1.0, 0.49], ["Si", 0.3333, 0.3333, 0.49], ["Si", 0.5, 0.6667, 0.49], ["Si", 0.5, 0.1667, 0.49], ["Si", 0.6667, 0.5, 0.49], ["Si", 0.8333, 0.8333, 0.49], ["Si", 0.6667, 1.0, 0.49], ["Si", 0.8333, 0.3333, 0.49], ["Si", 0.0, 0.6667, 0.49], ["Si", 0.0, 0.1667, 0.49], ["C", 0.1667, 0.6667, 0.4762], ["C", 0.3333, 0.0, 0.4762], ["C", 0.1667, 0.1667, 0.4762], ["C", 0.3333, 0.5, 0.4762], ["C", 0.5, 0.8333, 0.4762], ["C", 0.5, 0.3333, 0.4762], ["C", 0.6667, 0.6667, 0.4762], ["C", 0.8333, 0.0, 0.4762], ["C", 0.6667, 0.1667, 0.4762], ["C", 0.8333, 0.5, 0.4762], ["C", 0.0, 0.8333, 0.4762], ["C", 0.0, 0.3333, 0.4762], ["Si", 0.1667, 0.6667, 0.4348], ["Si", 0.3333, 0.0, 0.4348], ["Si", 0.1667, 0.1667, 0.4348], ["Si", 0.3333, 0.5, 0.4348], ["Si", 0.5, 0.8333, 0.4348], ["Si", 0.5, 0.3333, 0.4348], ["Si", 0.6667, 0.6667, 0.4348], ["Si", 0.8333, 0.0, 0.4348], ["Si", 0.6667, 0.1667, 0.4348], ["Si", 0.8333, 0.5, 0.4348], ["Si", 0.0, 0.8333, 0.4348], ["Si", 0.0, 0.3333, 0.4348], ["C", 1.0, 0.5, 0.4212], ["C", 0.1667, 0.8333, 0.4212], ["C", 0.0, 0.0, 0.4212], ["C", 0.1667, 0.3333, 0.4212], ["C", 0.3333, 0.6667, 0.4212], ["C", 0.3333, 0.1667, 0.4212], ["C", 0.5, 0.5, 0.4212], ["C", 0.6667, 0.8333, 0.4212], ["C", 0.5, 1.0, 0.4212], ["C", 0.6667, 0.3333, 0.4212], ["C", 0.8333, 0.6667, 0.4212], ["C", 0.8333, 0.1667, 0.4212], ["Si", 1.0, 0.5, 0.3797], ["Si", 0.1667, 0.8333, 0.3797], ["Si", 0.0, 0.0, 0.3797], ["Si", 0.1667, 0.3333, 0.3797], ["Si", 0.3333, 0.6667, 0.3797], ["Si", 0.3333, 0.1667, 0.3797], ["Si", 0.5, 0.5, 0.3797], ["Si", 0.6667, 0.8333, 0.3797], ["Si", 0.5, 1.0, 0.3797], ["Si", 0.6667, 0.3333, 0.3797], ["Si", 0.8333, 0.6667, 0.3797], ["Si", 0.8333, 0.1667, 0.3797], ["C", 0.1667, 0.6667, 0.3659], ["C", 0.3333, 0.0, 0.3659], ["C", 0.1667, 0.1667, 0.3659], ["C", 0.3333, 0.5, 0.3659], ["C", 0.5, 0.8333, 0.3659], ["C", 0.5, 0.3333, 0.3659], ["C", 0.6667, 0.6667, 0.3659], ["C", 0.8333, 0.0, 0.3659], ["C", 0.6667, 0.1667, 0.3659], ["C", 0.8333, 0.5, 0.3659], ["C", 0.0, 0.8333, 0.3659], ["C", 0.0, 0.3333, 0.3659], ["H", 0.1667, 0.6667, 0.3424], ["H", 0.3333, 0.0, 0.3424], ["H", 0.1667, 0.1667, 0.3424], ["H", 0.3333, 0.5, 0.3424], ["H", 0.5, 0.8333, 0.3424], ["H", 0.5, 0.3333, 0.3424], ["H", 0.6667, 0.6667, 0.3424], ["H", 0.8333, 0.0, 0.3424], ["H", 0.6667, 0.1667, 0.3424], ["H", 0.8333, 0.5, 0.3424], ["H", 0.0, 0.8333, 0.3424], ["H", 0.0, 0.3333, 0.3424], ["Si", 0.0023, 0.5026, 0.0004], ["Si", 0.1692, 0.8379, 0.0006], ["Si", 0.0008, 0.004, 0.0023], ["Si", 0.1639, 0.3411, 0.9996], ["Si", 0.3355, 0.6707, 0.999], ["Si", 0.3318, 0.169, 0.9999], ["Si", 0.4978, 0.499, 0.9994], ["Si", 0.6627, 0.8307, 0.9998], ["Si", 0.4994, 0.0052, 0.0002], ["Si", 0.6667, 0.338, 0.9994], ["Si", 0.8353, 0.6713, 0.9998], ["Si", 0.8303, 0.1657, 0.9992], ["C", 0.169, 0.6701, 0.0136], ["C", 0.3335, 0.004, 0.0145], ["C", 0.1675, 0.1736, 0.0137], ["C", 0.3341, 0.5037, 0.0134], ["C", 0.4996, 0.8373, 0.0135], ["C", 0.4993, 0.3349, 0.0135], ["C", 0.6649, 0.6656, 0.0136], ["C", 0.8304, 0.9987, 0.0136], ["C", 0.6661, 0.1705, 0.0135], ["C", 0.8346, 0.5029, 0.0134], ["C", 0.0021, 0.837, 0.0142], ["C", 0.9966, 0.3337, 0.0142], ["Si", 0.1674, 0.6673, 0.055], ["Si", 0.3336, 0.0008, 0.0553], ["Si", 0.1673, 0.1685, 0.0551], ["Si", 0.3336, 0.5007, 0.0548], ["Si", 0.4997, 0.834, 0.0549], ["Si", 0.5, 0.3336, 0.0549], ["Si", 0.6661, 0.6661, 0.0549], ["Si", 0.8323, 0.9996, 0.055], ["Si", 0.6667, 0.1676, 0.0548], ["Si", 0.8334, 0.5001, 0.0548], ["Si", 0.0004, 0.8337, 0.0553], ["Si", 0.9992, 0.3332, 0.0551], ["C", 0.1667, 0.5, 0.0688], ["C", 0.3333, 0.8333, 0.0688], ["C", 0.1667, 1.0, 0.0688], ["C", 0.3333, 0.3333, 0.0688], ["C", 0.5, 0.6667, 0.0688], ["C", 0.5, 0.1667, 0.0688], ["C", 0.6667, 0.5, 0.0688], ["C", 0.8333, 0.8333, 0.0688], ["C", 0.6667, 1.0, 0.0688], ["C", 0.8333, 0.3333, 0.0688], ["C", 0.0, 0.6667, 0.0688], ["C", 0.0, 0.1667, 0.0688], ["Si", 0.1667, 0.5, 0.1103], ["Si", 0.3333, 0.8333, 0.1103], ["Si", 0.1667, 1.0, 0.1103], ["Si", 0.3333, 0.3333, 0.1103], ["Si", 0.5, 0.6667, 0.1103], ["Si", 0.5, 0.1667, 0.1103], ["Si", 0.6667, 0.5, 0.1103], ["Si", 0.8333, 0.8333, 0.1103], ["Si", 0.6667, 1.0, 0.1103], ["Si", 0.8333, 0.3333, 0.1103], ["Si", 0.0, 0.6667, 0.1103], ["Si", 0.0, 0.1667, 0.1103], ["C", 0.1667, 0.6667, 0.1241], ["C", 0.3333, 0.0, 0.1241], ["C", 0.1667, 0.1667, 0.1241], ["C", 0.3333, 0.5, 0.1241], ["C", 0.5, 0.8333, 0.1241], ["C", 0.5, 0.3333, 0.1241], ["C", 0.6667, 0.6667, 0.1241], ["C", 0.8333, 0.0, 0.1241], ["C", 0.6667, 0.1667, 0.1241], ["C", 0.8333, 0.5, 0.1241], ["C", 0.0, 0.8333, 0.1241], ["C", 0.0, 0.3333, 0.1241], ["Si", 0.1667, 0.6667, 0.1655], ["Si", 0.3333, 0.0, 0.1655], ["Si", 0.1667, 0.1667, 0.1655], ["Si", 0.3333, 0.5, 0.1655], ["Si", 0.5, 0.8333, 0.1655], ["Si", 0.5, 0.3333, 0.1655], ["Si", 0.6667, 0.6667, 0.1655], ["Si", 0.8333, 0.0, 0.1655], ["Si", 0.6667, 0.1667, 0.1655], ["Si", 0.8333, 0.5, 0.1655], ["Si", 0.0, 0.8333, 0.1655], ["Si", 0.0, 0.3333, 0.1655], ["C", 1.0, 0.5, 0.1791], ["C", 0.1667, 0.8333, 0.1791], ["C", 0.0, 0.0, 0.1791], ["C", 0.1667, 0.3333, 0.1791], ["C", 0.3333, 0.6667, 0.1791], ["C", 0.3333, 0.1667, 0.1791], ["C", 0.5, 0.5, 0.1791], ["C", 0.6667, 0.8333, 0.1791], ["C", 0.5, 1.0, 0.1791], ["C", 0.6667, 0.3333, 0.1791], ["C", 0.8333, 0.6667, 0.1791], ["C", 0.8333, 0.1667, 0.1791], ["Si", 1.0, 0.5, 0.2206], ["Si", 0.1667, 0.8333, 0.2206], ["Si", 0.0, 0.0, 0.2206], ["Si", 0.1667, 0.3333, 0.2206], ["Si", 0.3333, 0.6667, 0.2206], ["Si", 0.3333, 0.1667, 0.2206], ["Si", 0.5, 0.5, 0.2206], ["Si", 0.6667, 0.8333, 0.2206], ["Si", 0.5, 1.0, 0.2206], ["Si", 0.6667, 0.3333, 0.2206], ["Si", 0.8333, 0.6667, 0.2206], ["Si", 0.8333, 0.1667, 0.2206], ["C", 0.1667, 0.6667, 0.2344], ["C", 0.3333, 0.0, 0.2344], ["C", 0.1667, 0.1667, 0.2344], ["C", 0.3333, 0.5, 0.2344], ["C", 0.5, 0.8333, 0.2344], ["C", 0.5, 0.3333, 0.2344], ["C", 0.6667, 0.6667, 0.2344], ["C", 0.8333, 0.0, 0.2344], ["C", 0.6667, 0.1667, 0.2344], ["C", 0.8333, 0.5, 0.2344], ["C", 0.0, 0.8333, 0.2344], ["C", 0.0, 0.3333, 0.2344], ["H", 0.1667, 0.6667, 0.2579], ["H", 0.3333, 0.0, 0.2579], ["H", 0.1667, 0.1667, 0.2579], ["H", 0.3333, 0.5, 0.2579], ["H", 0.5, 0.8333, 0.2579], ["H", 0.5, 0.3333, 0.2579], ["H", 0.6667, 0.6667, 0.2579], ["H", 0.8333, 0.0, 0.2579], ["H", 0.6667, 0.1667, 0.2579], ["H", 0.8333, 0.5, 0.2579], ["H", 0.0, 0.8333, 0.2579], ["H", 0.0, 0.3333, 0.2579], ["Ta", 0.7374, 0.2364, 0.8467], ["O", 0.8621, 0.6689, 0.6372], ["O", 0.7161, 0.5088, 0.8086], ["O", 0.1704, 0.8336, 0.6359], ["O", 0.851, 0.9092, 0.8576], ["Ta", 0.7558, 0.0554, 0.6687], ["Ta", 0.1445, 0.3629, 0.7819], ["O", 0.8464, 0.6806, 0.9649], ["O", 0.3169, 0.5295, 0.915], ["O", 0.4451, 0.2805, 0.8049], ["O", 0.1151, 0.4419, 0.8772], ["O", 0.7139, 0.2603, 0.8046], ["Tb", 0.8927, 0.5764, 0.931], ["O", 0.6932, 0.4123, 0.9094], ["O", 0.1789, 0.6961, 0.6822], ["O", 0.5872, 0.6648, 0.8061], ["Tb", 0.9907, 0.0934, 0.7194], ["O", 0.6045, 0.6596, 0.8622], ["O", 0.9301, 0.1845, 0.6842], ["O", 0.875, 0.5365, 0.6963], ["O", 0.766, 0.9337, 0.7017], ["O", 0.3393, 0.9996, 0.6785], ["O", 0.6482, 0.3147, 0.6352], ["O", 0.3449, 0.6694, 0.963], ["O", 0.0919, 0.2076, 0.8062], ["Ta", 0.5217, 0.1896, 0.6648], ["O", 0.868, 0.1732, 0.8415], ["O", 0.4946, 0.3113, 0.687], ["O", 0.2664, 0.9043, 0.8565], ["O", 0.003, 0.521, 0.6367], ["O", 0.7256, 0.6768, 0.7087], ["Ta", 0.3297, 0.997, 0.9379], ["Tb", 0.2801, 0.0996, 0.8363], ["Ta", 0.1604, 0.0062, 0.6638], ["O", 0.0491, 0.4531, 0.7992], ["Ta", 0.9285, 0.0406, 0.8273], ["O", 0.4875, 0.4871, 0.9629], ["Tb", 0.1018, 0.6408, 0.8681], ["O", 0.4779, 0.1777, 0.9212], ["O", 0.4913, 0.0146, 0.964], ["Ta", 0.0461, 0.0671, 0.9278], ["O", 0.4896, 0.9966, 0.6357], ["Ta", 0.4562, 0.9407, 0.8673], ["O", 0.9157, 0.3582, 0.9194], ["O", 0.0543, 0.9536, 0.8167], ["Ta", 0.2342, 0.3594, 0.8791], ["O", 0.1008, 0.2554, 0.9147], ["O", 0.6257, 0.6072, 0.9191], ["Ta", 0.543, 0.4819, 0.7893], ["Ta", 0.8162, 0.5912, 0.7311], ["Ta", 0.7559, 0.7662, 0.8894], ["O", 0.2948, 0.9954, 0.7885], ["Ta", 0.1098, 0.4567, 0.9311], ["O", 0.1893, 0.856, 0.9649], ["Ta", 0.5783, 0.8437, 0.7882], ["O", 0.5535, 0.9969, 0.7784], ["O", 0.0289, 0.0055, 0.6355], ["O", 0.0184, 0.5137, 0.9648], ["O", 0.505, 0.8441, 0.6871], ["Ta", 0.588, 0.74, 0.7101], ["O", 0.3929, 0.3471, 0.899], ["Ta", 0.9908, 0.6497, 0.6642], ["O", 0.8182, 0.1541, 0.9643], ["Ta", 0.5142, 0.1534, 0.7852], ["O", 0.337, 0.162, 0.6369], ["Tb", 0.3443, 0.3885, 0.6697], ["O", 0.5414, 0.2294, 0.751], ["O", 0.1807, 0.3407, 0.637], ["O", 0.3301, 0.1639, 0.9639], ["O", 0.6494, 0.1424, 0.6841], ["O", 0.654, 0.1193, 0.882], ["O", 0.391, 0.7187, 0.804], ["O", 0.0182, 0.6943, 0.8025], ["O", 0.8483, 0.4714, 0.7597], ["O", 0.8668, 0.4377, 0.8476], ["O", 0.5719, 0.7732, 0.7502], ["O", 0.6645, 0.3478, 0.9632], ["O", 0.8199, 0.1692, 0.6339], ["O", 0.8672, 0.9427, 0.9136], ["O", 0.3357, 0.4631, 0.8437], ["O", 0.0681, 0.0182, 0.7586], ["O", 0.3416, 0.6904, 0.6354], ["O", 0.3409, 0.716, 0.8654], ["Ta", 0.4566, 0.6682, 0.8409], ["O", 0.9707, 0.7504, 0.7479], ["O", 0.0288, 0.8377, 0.6832], ["Ta", 0.5286, 0.3781, 0.9289], ["O", 0.391, 0.9159, 0.908], ["O", 0.1534, 0.3617, 0.9646], ["O", 0.6362, 0.8047, 0.9646], ["O", 0.1759, 0.1464, 0.6898], ["O", 0.5736, 0.8942, 0.8403], ["Ta", 0.8848, 0.495, 0.7998], ["Ta", 0.4989, 0.679, 0.9352], ["O", 0.6929, 0.8825, 0.6393], ["O", 0.8907, 0.7042, 0.8905], ["O", 0.5001, 0.5007, 0.6369], ["Ta", 0.0924, 0.89, 0.7801], ["O", 0.011, 0.0179, 0.9665], ["O", 0.3478, 0.4494, 0.7784], ["O", 0.4259, 0.5697, 0.7008], ["O", 0.6324, 0.5235, 0.7537], ["O", 0.7885, 0.955, 0.7981], ["O", 0.5818, 0.8146, 0.906], ["Ta", 0.3527, 0.8253, 0.6637], ["O", 0.0592, 0.2866, 0.7472], ["Tb", 0.6972, 0.1884, 0.9306], ["O", 0.113, 0.6321, 0.9143], ["O", 0.1485, 0.1738, 0.8609], ["O", 0.5093, 0.1167, 0.8408], ["O", 0.1721, 0.0047, 0.9158]]}, "structure_after_r2scan": {"lattice_angstrom": [[9.228, 5.328, 0.0], [-9.228, 5.328, 0.0], [0.0, 0.0, 45.652]], "sites_fractional": [["Si", 0.9997, 0.5006, 0.6003], ["Si", 0.1663, 0.8317, 0.599], ["Si", 0.0059, 0.0027, 0.5993], ["Si", 0.17, 0.3359, 0.6017], ["Si", 0.3359, 0.6673, 0.5994], ["Si", 0.3354, 0.1682, 0.5995], ["Si", 0.5014, 0.5013, 0.6017], ["Si", 0.674, 0.8433, 0.6028], ["Si", 0.4994, 0.9971, 0.5995], ["Si", 0.6643, 0.3298, 0.5995], ["Si", 0.8349, 0.6671, 0.6008], ["Si", 0.8364, 0.1706, 0.5985], ["C", 0.1674, 0.6663, 0.5864], ["C", 0.3334, 0.9997, 0.5865], ["C", 0.1703, 0.1693, 0.5864], ["C", 0.3356, 0.5018, 0.5867], ["C", 0.5038, 0.834, 0.5868], ["C", 0.5007, 0.3342, 0.5864], ["C", 0.6696, 0.6715, 0.5888], ["C", 0.8389, 0.0035, 0.5866], ["C", 0.6656, 0.1646, 0.5859], ["C", 0.8319, 0.4987, 0.587], ["C", 0.0007, 0.8329, 0.5862], ["C", 0.0034, 0.3371, 0.5868], ["Si", 0.1665, 0.6661, 0.545], ["Si", 0.3332, 1.0, 0.545], ["Si", 0.1675, 0.1675, 0.5452], ["Si", 0.3336, 0.5001, 0.5455], ["Si", 0.5013, 0.8333, 0.5453], ["Si", 0.4997, 0.3334, 0.5452], ["Si", 0.667, 0.6679, 0.5462], ["Si", 0.8341, 0.0, 0.5453], ["Si", 0.666, 0.1659, 0.5448], ["Si", 0.8327, 0.4995, 0.5453], ["Si", 0.9998, 0.833, 0.545], ["Si", 0.0011, 0.3345, 0.5453], ["C", 0.1667, 0.5, 0.5315], ["C", 0.3333, 0.8333, 0.5315], ["C", 0.1667, 1.0, 0.5315], ["C", 0.3333, 0.3333, 0.5315], ["C", 0.5, 0.6667, 0.5315], ["C", 0.5, 0.1667, 0.5315], ["C", 0.6667, 0.5, 0.5315], ["C", 0.8333, 0.8333, 0.5315], ["C", 0.6667, 1.0, 0.5315], ["C", 0.8333, 0.3333, 0.5315], ["C", 0.0, 0.6667, 0.5315], ["C", 0.0, 0.1667, 0.5315], ["Si", 0.1667, 0.5, 0.49], ["Si", 0.3333, 0.8333, 0.49], ["Si", 0.1667, 1.0, 0.49], ["Si", 0.3333, 0.3333, 0.49], ["Si", 0.5, 0.6667, 0.49], ["Si", 0.5, 0.1667, 0.49], ["Si", 0.6667, 0.5, 0.49], ["Si", 0.8333, 0.8333, 0.49], ["Si", 0.6667, 1.0, 0.49], ["Si", 0.8333, 0.3333, 0.49], ["Si", 0.0, 0.6667, 0.49], ["Si", 0.0, 0.1667, 0.49], ["C", 0.1667, 0.6667, 0.4762], ["C", 0.3333, 0.0, 0.4762], ["C", 0.1667, 0.1667, 0.4762], ["C", 0.3333, 0.5, 0.4762], ["C", 0.5, 0.8333, 0.4762], ["C", 0.5, 0.3333, 0.4762], ["C", 0.6667, 0.6667, 0.4762], ["C", 0.8333, 0.0, 0.4762], ["C", 0.6667, 0.1667, 0.4762], ["C", 0.8333, 0.5, 0.4762], ["C", 0.0, 0.8333, 0.4762], ["C", 0.0, 0.3333, 0.4762], ["Si", 0.1667, 0.6667, 0.4348], ["Si", 0.3333, 0.0, 0.4348], ["Si", 0.1667, 0.1667, 0.4348], ["Si", 0.3333, 0.5, 0.4348], ["Si", 0.5, 0.8333, 0.4348], ["Si", 0.5, 0.3333, 0.4348], ["Si", 0.6667, 0.6667, 0.4348], ["Si", 0.8333, 0.0, 0.4348], ["Si", 0.6667, 0.1667, 0.4348], ["Si", 0.8333, 0.5, 0.4348], ["Si", 0.0, 0.8333, 0.4348], ["Si", 0.0, 0.3333, 0.4348], ["C", 1.0, 0.5, 0.4212], ["C", 0.1667, 0.8333, 0.4212], ["C", 0.0, 0.0, 0.4212], ["C", 0.1667, 0.3333, 0.4212], ["C", 0.3333, 0.6667, 0.4212], ["C", 0.3333, 0.1667, 0.4212], ["C", 0.5, 0.5, 0.4212], ["C", 0.6667, 0.8333, 0.4212], ["C", 0.5, 1.0, 0.4212], ["C", 0.6667, 0.3333, 0.4212], ["C", 0.8333, 0.6667, 0.4212], ["C", 0.8333, 0.1667, 0.4212], ["Si", 1.0, 0.5, 0.3797], ["Si", 0.1667, 0.8333, 0.3797], ["Si", 0.0, 0.0, 0.3797], ["Si", 0.1667, 0.3333, 0.3797], ["Si", 0.3333, 0.6667, 0.3797], ["Si", 0.3333, 0.1667, 0.3797], ["Si", 0.5, 0.5, 0.3797], ["Si", 0.6667, 0.8333, 0.3797], ["Si", 0.5, 1.0, 0.3797], ["Si", 0.6667, 0.3333, 0.3797], ["Si", 0.8333, 0.6667, 0.3797], ["Si", 0.8333, 0.1667, 0.3797], ["C", 0.1667, 0.6667, 0.3659], ["C", 0.3333, 0.0, 0.3659], ["C", 0.1667, 0.1667, 0.3659], ["C", 0.3333, 0.5, 0.3659], ["C", 0.5, 0.8333, 0.3659], ["C", 0.5, 0.3333, 0.3659], ["C", 0.6667, 0.6667, 0.3659], ["C", 0.8333, 0.0, 0.3659], ["C", 0.6667, 0.1667, 0.3659], ["C", 0.8333, 0.5, 0.3659], ["C", 0.0, 0.8333, 0.3659], ["C", 0.0, 0.3333, 0.3659], ["H", 0.1667, 0.6667, 0.3424], ["H", 0.3333, 0.0, 0.3424], ["H", 0.1667, 0.1667, 0.3424], ["H", 0.3333, 0.5, 0.3424], ["H", 0.5, 0.8333, 0.3424], ["H", 0.5, 0.3333, 0.3424], ["H", 0.6667, 0.6667, 0.3424], ["H", 0.8333, 0.0, 0.3424], ["H", 0.6667, 0.1667, 0.3424], ["H", 0.8333, 0.5, 0.3424], ["H", 0.0, 0.8333, 0.3424], ["H", 0.0, 0.3333, 0.3424], ["Si", 0.9987, 0.4974, 0.001], ["Si", 0.166, 0.8326, 0.0013], ["Si", 0.9989, 0.9991, 0.0007], ["Si", 0.1611, 0.3365, 0.0001], ["Si", 0.3321, 0.6652, 0.9996], ["Si", 0.3328, 0.1663, 0.9992], ["Si", 0.4945, 0.4939, 0.0004], ["Si", 0.6598, 0.8248, 0.9994], ["Si", 0.4971, 0.9991, 0.0004], ["Si", 0.6647, 0.3326, 0.0], ["Si", 0.8328, 0.6668, 0.9996], ["Si", 0.828, 0.1606, 0.9993], ["C", 0.1661, 0.6653, 0.0137], ["C", 0.3318, 0.0004, 0.0141], ["C", 0.1661, 0.1687, 0.0125], ["C", 0.3314, 0.4993, 0.0139], ["C", 0.4979, 0.8328, 0.0133], ["C", 0.4977, 0.3307, 0.0137], ["C", 0.6631, 0.6617, 0.0135], ["C", 0.8291, 0.9938, 0.0129], ["C", 0.6638, 0.1655, 0.0134], ["C", 0.832, 0.4989, 0.0135], ["C", 0.9996, 0.8334, 0.0139], ["C", 0.9938, 0.3291, 0.0143], ["Si", 0.167, 0.6664, 0.0552], ["Si", 0.3333, 0.0006, 0.0553], ["Si", 0.1669, 0.1673, 0.0547], ["Si", 0.333, 0.5, 0.0551], ["Si", 0.4996, 0.8332, 0.0549], ["Si", 0.4995, 0.3327, 0.0551], ["Si", 0.666, 0.6656, 0.0549], ["Si", 0.8322, 0.9984, 0.0547], ["Si", 0.6663, 0.1667, 0.0549], ["Si", 0.8329, 0.4995, 0.055], ["Si", 0.9998, 0.8333, 0.0552], ["Si", 0.9985, 0.3322, 0.0552], ["C", 0.1667, 0.5, 0.0688], ["C", 0.3333, 0.8333, 0.0688], ["C", 0.1667, 1.0, 0.0688], ["C", 0.3333, 0.3333, 0.0688], ["C", 0.5, 0.6667, 0.0688], ["C", 0.5, 0.1667, 0.0688], ["C", 0.6667, 0.5, 0.0688], ["C", 0.8333, 0.8333, 0.0688], ["C", 0.6667, 1.0, 0.0688], ["C", 0.8333, 0.3333, 0.0688], ["C", 0.0, 0.6667, 0.0688], ["C", 0.0, 0.1667, 0.0688], ["Si", 0.1667, 0.5, 0.1103], ["Si", 0.3333, 0.8333, 0.1103], ["Si", 0.1667, 1.0, 0.1103], ["Si", 0.3333, 0.3333, 0.1103], ["Si", 0.5, 0.6667, 0.1103], ["Si", 0.5, 0.1667, 0.1103], ["Si", 0.6667, 0.5, 0.1103], ["Si", 0.8333, 0.8333, 0.1103], ["Si", 0.6667, 1.0, 0.1103], ["Si", 0.8333, 0.3333, 0.1103], ["Si", 0.0, 0.6667, 0.1103], ["Si", 0.0, 0.1667, 0.1103], ["C", 0.1667, 0.6667, 0.1241], ["C", 0.3333, 0.0, 0.1241], ["C", 0.1667, 0.1667, 0.1241], ["C", 0.3333, 0.5, 0.1241], ["C", 0.5, 0.8333, 0.1241], ["C", 0.5, 0.3333, 0.1241], ["C", 0.6667, 0.6667, 0.1241], ["C", 0.8333, 0.0, 0.1241], ["C", 0.6667, 0.1667, 0.1241], ["C", 0.8333, 0.5, 0.1241], ["C", 0.0, 0.8333, 0.1241], ["C", 0.0, 0.3333, 0.1241], ["Si", 0.1667, 0.6667, 0.1655], ["Si", 0.3333, 0.0, 0.1655], ["Si", 0.1667, 0.1667, 0.1655], ["Si", 0.3333, 0.5, 0.1655], ["Si", 0.5, 0.8333, 0.1655], ["Si", 0.5, 0.3333, 0.1655], ["Si", 0.6667, 0.6667, 0.1655], ["Si", 0.8333, 0.0, 0.1655], ["Si", 0.6667, 0.1667, 0.1655], ["Si", 0.8333, 0.5, 0.1655], ["Si", 0.0, 0.8333, 0.1655], ["Si", 0.0, 0.3333, 0.1655], ["C", 1.0, 0.5, 0.1791], ["C", 0.1667, 0.8333, 0.1791], ["C", 0.0, 0.0, 0.1791], ["C", 0.1667, 0.3333, 0.1791], ["C", 0.3333, 0.6667, 0.1791], ["C", 0.3333, 0.1667, 0.1791], ["C", 0.5, 0.5, 0.1791], ["C", 0.6667, 0.8333, 0.1791], ["C", 0.5, 1.0, 0.1791], ["C", 0.6667, 0.3333, 0.1791], ["C", 0.8333, 0.6667, 0.1791], ["C", 0.8333, 0.1667, 0.1791], ["Si", 1.0, 0.5, 0.2206], ["Si", 0.1667, 0.8333, 0.2206], ["Si", 0.0, 0.0, 0.2206], ["Si", 0.1667, 0.3333, 0.2206], ["Si", 0.3333, 0.6667, 0.2206], ["Si", 0.3333, 0.1667, 0.2206], ["Si", 0.5, 0.5, 0.2206], ["Si", 0.6667, 0.8333, 0.2206], ["Si", 0.5, 1.0, 0.2206], ["Si", 0.6667, 0.3333, 0.2206], ["Si", 0.8333, 0.6667, 0.2206], ["Si", 0.8333, 0.1667, 0.2206], ["C", 0.1667, 0.6667, 0.2344], ["C", 0.3333, 0.0, 0.2344], ["C", 0.1667, 0.1667, 0.2344], ["C", 0.3333, 0.5, 0.2344], ["C", 0.5, 0.8333, 0.2344], ["C", 0.5, 0.3333, 0.2344], ["C", 0.6667, 0.6667, 0.2344], ["C", 0.8333, 0.0, 0.2344], ["C", 0.6667, 0.1667, 0.2344], ["C", 0.8333, 0.5, 0.2344], ["C", 0.0, 0.8333, 0.2344], ["C", 0.0, 0.3333, 0.2344], ["H", 0.1667, 0.6667, 0.2579], ["H", 0.3333, 0.0, 0.2579], ["H", 0.1667, 0.1667, 0.2579], ["H", 0.3333, 0.5, 0.2579], ["H", 0.5, 0.8333, 0.2579], ["H", 0.5, 0.3333, 0.2579], ["H", 0.6667, 0.6667, 0.2579], ["H", 0.8333, 0.0, 0.2579], ["H", 0.6667, 0.1667, 0.2579], ["H", 0.8333, 0.5, 0.2579], ["H", 0.0, 0.8333, 0.2579], ["H", 0.0, 0.3333, 0.2579], ["Ta", 0.7181, 0.183, 0.8472], ["O", 0.8559, 0.6682, 0.6368], ["O", 0.6906, 0.4562, 0.8064], ["O", 0.1633, 0.8271, 0.636], ["O", 0.8019, 0.8503, 0.8552], ["Ta", 0.7689, 0.0528, 0.6667], ["Ta", 0.1107, 0.2842, 0.7822], ["O", 0.8407, 0.6722, 0.9646], ["O", 0.298, 0.502, 0.9163], ["O", 0.4166, 0.2344, 0.8144], ["O", 0.092, 0.4088, 0.8802], ["O", 0.6924, 0.2094, 0.8049], ["Tb", 0.8677, 0.547, 0.932], ["O", 0.6682, 0.3725, 0.91], ["O", 0.1633, 0.6856, 0.6819], ["O", 0.537, 0.5952, 0.8049], ["Tb", 0.9646, 0.0033, 0.7178], ["O", 0.5674, 0.5992, 0.8626], ["O", 0.9408, 0.1471, 0.6851], ["O", 0.8526, 0.5294, 0.695], ["O", 0.7373, 0.907, 0.6979], ["O", 0.3378, 0.9889, 0.6784], ["O", 0.6464, 0.3063, 0.6352], ["O", 0.3394, 0.6604, 0.9632], ["O", 0.071, 0.1411, 0.8102], ["Ta", 0.5244, 0.1753, 0.6645], ["O", 0.8421, 0.1149, 0.8389], ["O", 0.4957, 0.2928, 0.6876], ["O", 0.2468, 0.8615, 0.8579], ["O", 0.995, 0.5165, 0.6366], ["O", 0.7651, 0.7189, 0.722], ["Ta", 0.3226, 0.9666, 0.9371], ["Tb", 0.2374, 0.0567, 0.8414], ["Ta", 0.1611, 0.9982, 0.6628], ["O", 0.01, 0.3776, 0.7957], ["Ta", 0.8821, 0.9689, 0.8237], ["O", 0.4771, 0.4757, 0.9638], ["Tb", 0.0712, 0.6006, 0.8681], ["O", 0.4614, 0.1433, 0.9189], ["O", 0.4871, 0.0003, 0.9638], ["Ta", 0.0304, 0.0319, 0.9246], ["O", 0.4849, 0.9865, 0.636], ["Ta", 0.4306, 0.8839, 0.8674], ["O", 0.8988, 0.3407, 0.9201], ["O", 0.0158, 0.8858, 0.8213], ["Ta", 0.2085, 0.3228, 0.884], ["O", 0.0732, 0.2252, 0.9185], ["O", 0.611, 0.5713, 0.92], ["Ta", 0.5142, 0.416, 0.7863], ["Ta", 0.8112, 0.5719, 0.733], ["Ta", 0.7266, 0.717, 0.8889], ["O", 0.267, 0.9552, 0.7935], ["Ta", 0.0933, 0.4395, 0.9324], ["O", 0.183, 0.8433, 0.9655], ["Ta", 0.5256, 0.7936, 0.7901], ["O", 0.5051, 0.9503, 0.7793], ["O", 0.0292, 0.003, 0.6352], ["O", 0.0072, 0.5025, 0.9651], ["O", 0.4655, 0.8009, 0.6921], ["Ta", 0.5829, 0.7246, 0.7129], ["O", 0.3709, 0.3167, 0.9021], ["Ta", 0.9788, 0.6429, 0.6637], ["O", 0.8133, 0.1443, 0.9644], ["Ta", 0.4822, 0.1101, 0.7933], ["O", 0.3365, 0.1576, 0.6369], ["Tb", 0.3411, 0.3672, 0.6687], ["O", 0.5012, 0.2308, 0.764], ["O", 0.1777, 0.3356, 0.6366], ["O", 0.3453, 0.167, 0.9625], ["O", 0.6557, 0.1302, 0.6834], ["O", 0.6345, 0.0674, 0.8819], ["O", 0.3423, 0.6551, 0.8038], ["O", 0.9965, 0.6343, 0.8061], ["O", 0.8255, 0.4302, 0.7592], ["O", 0.8463, 0.3842, 0.8473], ["O", 0.5252, 0.7331, 0.7513], ["O", 0.6594, 0.3357, 0.9634], ["O", 0.8315, 0.1764, 0.6338], ["O", 0.8519, 0.8973, 0.9112], ["O", 0.29, 0.4009, 0.8451], ["O", 0.0223, 0.9449, 0.7635], ["O", 0.3375, 0.6832, 0.6355], ["O", 0.3178, 0.6683, 0.8643], ["Ta", 0.4221, 0.5985, 0.8397], ["O", 0.9884, 0.7016, 0.7498], ["O", 0.019, 0.8351, 0.6836], ["Ta", 0.5078, 0.3413, 0.9316], ["O", 0.3755, 0.8732, 0.9085], ["O", 0.1495, 0.3587, 0.9652], ["O", 0.6283, 0.7897, 0.9639], ["O", 0.1761, 0.127, 0.691], ["O", 0.5408, 0.8369, 0.8366], ["Ta", 0.8585, 0.4368, 0.7993], ["Ta", 0.4846, 0.6505, 0.9372], ["O", 0.6925, 0.8822, 0.6382], ["O", 0.864, 0.6575, 0.8879], ["O", 0.4975, 0.491, 0.6365], ["Ta", 0.0692, 0.8313, 0.7846], ["O", 0.0083, 0.0058, 0.9643], ["O", 0.3127, 0.3721, 0.7767], ["O", 0.462, 0.5473, 0.6992], ["O", 0.6201, 0.4997, 0.7523], ["O", 0.7451, 0.8903, 0.7947], ["O", 0.5644, 0.7717, 0.9047], ["Ta", 0.3439, 0.8102, 0.665], ["O", 0.0227, 0.1923, 0.7491], ["Tb", 0.6849, 0.1637, 0.9304], ["O", 0.0956, 0.6124, 0.9145], ["O", 0.1194, 0.1253, 0.8711], ["O", 0.4915, 0.0632, 0.84], ["O", 0.1645, 0.9731, 0.9159]]}, "definitions": "The barrier for holes is the channel's valence edge less the insulator's, and that for electrons is the insulator's conduction edge less the channel's. By our own rule, the glass's valence edge passes over one filled level for every 20 anions, which in oxides usually puts it 0.2 to 0.7 eV under the highest, and with nitrogen can put it further. Its conduction edge passes over up to as many empty levels that are spread over fewer than ten atoms.", "run_times": ["r²SCAN and HSE06 on the channel's crystal in our DFT code (8 atoms): 8 s on 16 vCPUs (Intel Xeon).", "melt, quench and vibrations of the glass with PET-MAD, 6 runs (99 atoms): 1,181 to 1,871 s each on 4 vCPUs (AMD EPYC, Intel Xeon).", "r²SCAN relaxation of the glass in our DFT code, 6 runs (99 atoms): 230 to 489 s each on 16 vCPUs (AMD EPYC, Intel Xeon).", "levels of the glass in our DFT code, once with HSE06 and twice with dielectric-dependent PBE0, 6 runs (99 atoms): 215 to 563 s each on 16 vCPUs (AMD EPYC, Intel Xeon).", "melt and quench of the insulator on the channel with PET-MAD, 10 runs (279 atoms): 994 to 2,806 s each on 16 vCPUs (AMD EPYC).", "r²SCAN relaxation of the stack in our DFT code, 10 runs (375 atoms): 221 to 491 s each on 16 vCPUs (AMD EPYC, Intel Xeon)."]}